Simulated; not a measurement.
{"formula": "W3NiB3", "space_group": "Cmcm", "property": "surface energy and work function", "of": {"face": "(0 0 1)", "terminations": ["Ni, with WB at 1.14 Å beneath it as cut", "WB, with WB at 1.55 Å and WB at 3.09 Å beneath it as cut"]}, "method": {"name": "r²SCAN on a slab", "program": "dft", "known_error": "In our r²SCAN tests, work functions were 0.2 eV too low on average and up to 0.7 (37 faces of 16 crystals), and five elements' mean surface energies within 21% of measurement; compounds' are untested."}, "notes": ["The slab has no spin, so any moment that Ni would take up at the face is left out.", "The surface stress is rough: in our test on one face of a metal, it went from 0.8 to 1.9 N/m with the mesh and the thickness.", "The cut breaks 29.9 W–Ni (2.66 to 2.68 Å), 14.9 Ni–B (2.08 Å), 14.9 W–B (2.50 Å) and 14.9 W–W (2.89 Å) bonds per nm², for the two new faces together.", "The slab's two sides differ, so its energy and stress are their means, and any pair of numbers is in the order of the terminations.", "The slab is bare and stoichiometric. A learned potential (PET-OMat) chose its cut and starting positions, from which r²SCAN relaxed it, with its middle held. A reconstruction may have been missed, and no other thickness was tried.", "The values leave out spin–orbit coupling."], "values": {"mean_surface_energy_J_per_m2": 3.61, "work_function_eV": [4.75, 4.47], "mean_tensile_surface_stress_averaged_over_directions_N_per_m": 3.6, "outer_atoms_move_out_from_slab_middle_A": [{"Ni": -0.13}, {"W": -0.11, "B": -0.05}]}, "structure": {"cell": {"a": 3.19, "b": 8.398, "c": 10.731}, "sites": [["W", "4c", 0, 0.0019, 0.25], ["W", "8f", 0, 0.2881, 0.1082], ["Ni", "4a", 0, 0, 0], ["B", "4c", 0, 0.7086, 0.25], ["B", "8f", 0, 0.4122, 0.6038]], "relaxed_in": "r²SCAN", "starting_structure": "a calculated one from the Materials Project", "slab": {"atoms": 14, "thickness_A": 10.7, "surface_cell": {"a": 3.19, "b": 4.49, "gamma": 69.2}}}, "ground_state": {"method": "r²SCAN", "program": "dft", "energy_above_hull_meV_per_atom": 0, "magnetic_order": "none"}, "notes_on_the_results": {"notes": ["Another cut of this face gives 3.48 J/m²."]}, "run_times": {"this_property": ["The learned potential PET-OMat, first guess at the structure, which DFT may not use (14 atoms): 8 s on 4 vCPUs (Intel Xeon).", "The learned potential PET-OMat, screening and relaxations of candidate slabs, 4 runs: from 42 s (at most 112 atoms, 1 face) to 4.9 min (at most 112 atoms, 13 faces) on 16 vCPUs, summing to 7.7 min.", "r²SCAN relaxation in a fixed cell (70 atoms, 24 k-points, cell with vacuum, 7 steps): 5 s on one H100 GPU.", "r²SCAN relaxation in a fixed cell, 3 runs (cell with vacuum): from 20 s (14 atoms, 144 k-points, 5 steps) to 2.6 min (98 atoms, 20 k-points, 7 steps) on 16 vCPUs (AMD EPYC), summing to 3.6 min.", "r²SCAN single point (70 atoms, 54 k-points, cell with vacuum): 4 s on one H100 GPU.", "r²SCAN single point, 7 runs: from 20 s (14 atoms, 289 k-points, cell with vacuum) to 1.7 min (98 atoms, 42 k-points, cell with vacuum) on 16 vCPUs (AMD EPYC), summing to 5.4 min.", "Together these used 4.5 vCPU-hours and 10 s of an H100.", "These runs were for 4 cuts of its faces together."]}}